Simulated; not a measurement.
{"step": "SiH2I2* → SiH2I* + I*", "covered_by": "Br*, 8 in the cell, or 6.4 a nm²", "face": "tetragonal WSi₂(112)", "about": "Part of a network of reactions for the thermal atomic layer deposition of WSi2 on itself. The slab was cut from the crystal at rev-vdW-DF2's lattice (a = 3.226, c = 7.858 Å), and is 8.4 Å thick, with its lowest 57% of atoms held and Si outermost. In rev-vdW-DF2 it had the lowest surface energy of 19 endings of 9 low-index faces that aren't polar, each in its smallest cell, at chemical potentials midway between those of the film's equilibria with its two neighbouring solids. In rev-vdW-DF2's tests of this slab with Cl, CO and an adatom, a finer k-mesh than the energies' moved an energy of adsorption by up to 0.005 eV (0.3%), a wider cell (where the site was the same) by 0.04 eV (2.4%), and more held layers by 0.09 eV (5.5%), where the percentages are of those energies' mean size. Its outer atoms shift off their symmetric places, in patterns that lie within 0.02 eV a cell of one another. The film is taken to be this form of the crystal, though it may grow in another, or be amorphous.", "method": "Plane-wave PAW DFT in our DFT code. rev-vdW-DF2 made the structures and vibrations, from starts that learned potentials proposed, and r²SCAN+rVV10, optB88-vdW and RPBE are single points on those structures. optB88-vdW is close kin to rev-vdW-DF2, so their agreement shows little. RPBE has no dispersion, so it binds large fragments too weakly, to the slab and to each other. A star marks what is adsorbed. Energies are electronic, with no zero-point energy unless they say so. PET-MAD ran with D3 dispersion. The slab is W24Si60, with its lowest 48 atoms held, in a cell of 1.24 nm² by 27.5 Å, with a dipole correction. Its k-mesh is 2×2 shifted for structures and 3×3 for energies, which are extrapolated from a Gaussian smearing of 0.2 eV. Each energy had a search for lower electronic states. rev-vdW-DF2's also tested for a magnet, and the other methods have spin only where it found one. In a bond or a structure the slab's atoms are marked (s) and the layer's (l), and z is from the slab's highest atom under the layer alone. Atoms count as bonded within 1.22 times the sum of their covalent radii plus 0.1 Å, and hollows of different stacking aren't told apart. Wavenumbers are with the slab held still, so by the reduced mass the stretch of a bond to one of its atoms is too low, by up to about half where that atom is much the lighter. The layer is held still too, so the stretch of a heavy atom's bond to one of its light atoms can be several times too low. The layer's copies are spectators, and whatever the equation names is added to them. Every structure has that same count, which stay whole on the slab but are arranged anew, and its energy is taken against the layer alone, as its own search arranged it, which needn't be the lowest way. What is added can squeeze the spectators into the rest of a small cell, which can cost more than on a wide face at this coverage. Only a metal atom that is added, bare or in a complex, may bond to spectators, and not if one of its ligands is their like. Any other bond to one counts as another species, and so as another step. Whether such a layer would form, or last at a process's temperature, isn't tested here. Each reactant and product is at its lowest found, in a cell of its own with the whole layer. But SiH2I2* was sought by landing the free molecule, so a lower form may lie behind a barrier. A path may pass through such a form, and the values still count from the given one.", "the_layer_alone_in_rev-vdW-DF2": {"copies_by_their_bonds": {"Br to 1 Si": 6, "Br to 1 Si and 1 W": 2}, "it_rebuilds_the_face": "It moves atoms of the slab by up to about 0.9 Å."}, "search": "The learned potential PET-MAD began 18 scans and 40 guesses with the bonds half made, tried tops in 112 further arrangements of the spectators, and refined the lowest. DFT tried 1 of its lowest paths, and a lower one may exist. Moves between sites, of the spectators too, are taken to be faster than the step.", "known_errors": ["Against 15 barriers of small molecules on Ru, Rh, Ir and NiAl, derived from measurements (three are those of functionals that match molecular beams, one of them RPBE), the mean absolute error was 0.41 eV (46% of the mean size) in rev-vdW-DF2, 0.50 (55%) in r²SCAN+rVV10, 0.35 (39%) in optB88-vdW and 0.16 (18%) in RPBE. On average rev-vdW-DF2 put the 7 from the gas 0.56 eV (77%) too low, the 5 splittings on the surface 0.29 eV (31%) too low and the 3 recombinations 0.28 eV (22%) too high. In rev-vdW-DF2, 29 differences between them of over 0.2 eV (0.87 on average) were 58% off, and 86% had the right sign. So rev-vdW-DF2 missed our pass mark (0.2 eV and 25%, with differences under 50% off and 85% right in sign). RPBE met it. Trends between faces are barely tested. No measured case had a halogen, a precursor or a large ligand, or was on Mo or a silicide.", "That check is of clean faces. Among spectators only two values were checked, water's binding among O on Ru and CO's barrier to burning among O on Rh (with 0.44 of a layer, against the measured 0.5), and the mean absolute error was 0.18 eV (20% of the mean size) in rev-vdW-DF2, 0.33 (37%) in r²SCAN+rVV10, 0.18 (21%) in optB88-vdW and 0.27 (30%) in RPBE. These are too few for a pass.", "A lower arrangement may exist. A fragment that is no step's reactant has seldom had such a start.", "Of 161 random states and tops on covered faces, a search twice as long from another seed found one lower by over 0.1 eV for 29 (18%), by 1.12 eV at most, and only a higher one for 25. It found one for 1 of the 2 that had none.", "In 14 random cases with no spin in the narrower cells, VASP's r²SCAN+rVV10 gave the saddles' heights over their two ends within 0.008 eV of this program's on average (1.0% of their mean size), and 0.04 eV at worst."], "outcome": "The top is a saddle that was converged on DFT's forces, with a negative curvature along its mode. DFT relaxations from its two sides gave the structures before and after it. Those could stop at 0.05 eV/Å, so either may be a shelf and no true minimum.", "top_above_the_reactants_eV": {"covered": {"rev-vdW-DF2": 1.87, "r²SCAN+rVV10": 2.03, "optB88-vdW": 1.91, "RPBE": 2.93, "range": "1.06 eV, 49% of their mean size (0.16 eV without RPBE)"}, "clean": {"rev-vdW-DF2": 0.16, "r²SCAN+rVV10": 0.23, "optB88-vdW": 0.21, "RPBE": 0.33}}, "top_above_the_free_molecule_eV": {"covered": {"rev-vdW-DF2": 1.4, "r²SCAN+rVV10": 1.53, "optB88-vdW": 1.3, "RPBE": 3.2, "range": "1.90 eV, 102% of their mean size (0.23 eV without RPBE)", "signs": "agree"}, "clean": {"rev-vdW-DF2": -0.47, "r²SCAN+rVV10": -0.43, "optB88-vdW": -0.49, "RPBE": 0.51}}, "top_above_the_products_eV": {"covered": {"r²SCAN+rVV10": 1.53, "optB88-vdW": 1.59, "RPBE": 1.23}, "clean": {"rev-vdW-DF2": 1.56, "r²SCAN+rVV10": 1.76, "optB88-vdW": 1.62, "RPBE": 1.77}}, "reaction_energy_eV": {"covered": {"r²SCAN+rVV10": 0.5, "optB88-vdW": 0.32, "RPBE": 1.7, "signs": "agree"}, "clean": {"rev-vdW-DF2": -1.4, "r²SCAN+rVV10": -1.54, "optB88-vdW": -1.41, "RPBE": -1.44}}, "rise_of_the_top_from_the_clean_face_eV": {"rev-vdW-DF2": 1.87, "r²SCAN+rVV10": 1.96, "optB88-vdW": 1.79, "RPBE": 2.69, "range": "0.90 eV, 43% of their mean size (0.17 eV without RPBE)", "signs": "agree"}, "rates": {"about": "By transition-state theory, at kT/h over the highest in free energy of the top and the two sides, with no tunnelling, diffusion or count of equivalent paths. Where two fragments meet, a constant is per site, and is to be multiplied by both coverages. The adsorbate's atoms vibrate harmonically on a rigid slab, with imaginary modes and those under 50 cm⁻¹ raised to that, which understates the entropy of what is loosely bound. They leave out the layer's own vibrations and the entropy of its arrangements.", "°C": [200, 300, 400], "forward": {"rev-vdW-DF2_zero_point_change_to_the_top_eV": -0.03, "rev-vdW-DF2_prefactor_over_the_top_at_300_°C_per_s": "9.7e+11", "log10_rate_constant_per_s": {"rev-vdW-DF2": [-7.6, -4.2, -1.8], "r²SCAN+rVV10": [-9.3, -5.6, -3.0], "optB88-vdW": [-8.1, -4.6, -2.1], "RPBE": [-18.9, -13.5, -9.7], "range": [11.3, 9.3, 7.9], "range_without_RPBE": [1.7, 1.4, 1.2]}}, "backward": {"rev-vdW-DF2_zero_point_change_to_the_top_eV": -0.02, "rev-vdW-DF2_prefactor_over_the_top_at_300_°C_per_s": "2.9e+12", "log10_rate_constant_per_s": {"rev-vdW-DF2": [-3.4, -0.6, 1.3], "r²SCAN+rVV10": [-3.7, -0.9, 1.1], "optB88-vdW": [-4.3, -1.3, 0.7], "RPBE": [-0.4, 1.8, 3.4], "range": [3.9, 3.1, 2.7], "range_without_RPBE": [0.9, 0.7, 0.6]}}, "from_the_gas": {"about": "Of an ideal gas that is trapped at every collision, and then either leaves or takes this step, on 15 sites a nm². It assumes a free way to where the path begins, which may be a ready hole in the layer, so the real chance may be orders of magnitude lower.", "collisions_per_site_and_s_at_10_Pa": [4800.0, 4400.0, 4000.0], "log10_chance_per_collision_if_the_way_in_is_free": {"rev-vdW-DF2": [-20.3, -17.5, -15.5], "r²SCAN+rVV10": [-21.6, -18.6, -16.4], "optB88-vdW": [-19.2, -16.6, -14.7], "RPBE": [-39.5, -33.3, -29.0], "range": [20.3, 16.7, 14.3], "range_without_RPBE": [2.4, 2.0, 1.7]}}}, "in_rev-vdW-DF2": {"apart": {"SiH2I2*": "it lies clear of the slab", "I*": "I to 1 Si", "SiH2I*": "Si to 1 Si"}, "along_the_path": {"before": {"eV_against_the_top_on_the_structures_mesh": -0.97, "parting_Si2–I5_Å": 2.54, "bonded": "I to 1 Si"}, "top": {"eV_against_the_top_on_the_structures_mesh": 0.0, "parting_Si2–I5_Å": 2.88, "bonded": "Si to 1 Si; I to 1 Si"}, "after": {"eV_against_the_top_on_the_structures_mesh": -0.42, "parting_Si2–I5_Å": 3.58, "bonded": "Si to 1 Si; I to 2 Si"}}, "at_the_top": {"bonds_to_the_slab_Å": {"Si2–Si(s)": [2.46], "I5–Si(s)": [3.11]}, "own_bonds_Å": {"I1–Si2": 2.52, "Si2–H3": 1.49, "Si2–H4": 1.51, "Si2–I5": 2.88}, "bader_charge_e": -0.13, "bader_charges_e": {"I1": -0.45, "Si2": 1.84, "H3": -0.62, "H4": -0.61, "I5": -0.28}, "work_function_eV": {"the_layer_alone": 5.37, "with_it": 5.52}, "wavenumbers_cm-1": "65i 24 28 49 85 92 126 182 320 469 681 758 799 2021 2130", "to_the_nearest_spectators_Å": ["I5–Br(l) 3.39", "H3–Br(l) 3.50", "I5–Br(l) 3.63"], "structure_Å": "I1 0.00 0.00 4.61; Si2 -0.75 -0.46 2.25; H3 -2.16 -0.92 2.40; H4 -0.66 0.97 1.78; I5 0.59 -3.00 2.44; Si(s) -0.30 -1.14 -0.07; Si(s) 0.48 -3.78 -0.56; Br(l) 3.14 -5.22 2.16; Br(l) -5.47 -0.70 1.28; Br(l) -2.79 -3.52 1.22"}}, "notes": ["The two faces' tops are bound in unlike ways, so their difference includes a change of path.", "In RPBE the reactant lies above the free molecule at this structure, so barriers and rates from that state mean little there."], "doubts": ["Some of these results are doubtful; see the notes after them."], "notes_on_the_results": {"doubts": ["SiH2I2*, with the layer, moves an atom of the slab by about 0.96 Å, so it doesn't simply lie on the face as that was cut.", "I*, with the layer, moves an atom of the slab by about 1.54 Å, so it doesn't simply lie on the face as that was cut.", "SiH2I*, with the layer, moves an atom of the slab by about 1.59 Å, so it doesn't simply lie on the face as that was cut.", "In rev-vdW-DF2 1 of 5 starts of SiH2I* on the clean face didn't stay as they were. The lowest of those became SiH2* + I*, 0.48 eV below the given state, which may be short-lived.", "The top, with the layer, moves an atom of the slab by about 0.97 Å, so it doesn't simply lie on the face as that was cut."]}, "run_times": ["a search for a fragment's layers with the learned potential PET-MAD (100 atoms): 1,198 s on 16 vCPUs (AMD EPYC).", "anneals by molecular dynamics, and relaxations with a learned potential, and not DFT (92 atoms): 98 s on one shared H100.", "relaxations with a learned potential, and not DFT (92 atoms): 2 s on one shared H100.", "rev-vdW-DF2 relaxation of a slab in our DFT code, 5 runs (92 atoms): 66 to 134 s each on 16 vCPUs (AMD EPYC).", "rev-vdW-DF2 single point on a slab in our DFT code, with a search for lower electronic states, 4 runs (92 to 97 atoms): 29 to 335 s each on 16 vCPUs (AMD EPYC, Intel Xeon).", "a search for a fragment's poses with the learned potential PET-MAD (89 atoms): 413 s on 16 vCPUs (AMD EPYC).", "a search for a step's saddles with the learned potential PET-MAD, 2 runs (89 to 97 atoms): 1,702 to 1,742 s each on 16 vCPUs (AMD EPYC, Intel Xeon).", "a search for a fragment's poses among spectators with the learned potential PET-MAD (97 atoms): 624 s on 16 vCPUs (Intel Xeon).", "rev-vdW-DF2 search for a saddle and its ends in our DFT code, with the learned potential PET-MAD choosing the steps (97 atoms): 1,025 s on 16 vCPUs (Intel Xeon).", "r²SCAN+rVV10 single point on a slab in our DFT code, with a search for lower electronic states, 2 runs (92 to 97 atoms): 201 to 214 s each on 16 vCPUs (Intel Xeon).", "optB88-vdW single point on a slab in our DFT code, with a search for lower electronic states, 2 runs (92 to 97 atoms): 72 to 75 s each on 16 vCPUs (Intel Xeon).", "RPBE single point on a slab in our DFT code, with a search for lower electronic states, 2 runs (92 to 97 atoms): 37 to 48 s each on 16 vCPUs (AMD EPYC, Intel Xeon).", "rev-vdW-DF2 force constants of an adsorbate by finite differences in our DFT code (97 atoms): 523 s on 16 vCPUs (Intel Xeon)."]}